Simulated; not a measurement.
{"step": "Rh(hfac)(CO)2* → Rh(CO)2* + hfac*", "covered_by": "O*, 12 in the cell, or 7.6 a nm²", "abbreviations": {"hfac": "hexafluoroacetylacetonate, C5HO2F6"}, "face": "Rh(111)", "about": "Part of a network of reactions for the thermal atomic layer deposition of Rh on itself. The slab was cut from the crystal at rev-vdW-DF2's lattice (a = 3.811 Å), and is 6.6 Å thick, with its lowest 50% of atoms held. In rev-vdW-DF2's tests of this slab with Cl, CO and an adatom, a finer k-mesh than the energies' moved an energy of adsorption by up to 0.01 eV (0.6%), a wider cell (where the site was the same) by 0.04 eV (2.1%), and more held layers by 0.06 eV (3.0%), where the percentages are of those energies' mean size. The clean slab has no moment in rev-vdW-DF2, but r²SCAN+rVV10 has a magnetic state that is 3 meV an atom lower, which isn't used.", "method": "Plane-wave PAW DFT in our DFT code. rev-vdW-DF2 made the structures and vibrations, from starts that learned potentials proposed, and r²SCAN+rVV10, optB88-vdW and RPBE are single points on those structures. optB88-vdW is close kin to rev-vdW-DF2, so their agreement shows little. RPBE has no dispersion, so it binds large fragments too weakly, to the slab and to each other. A star marks what is adsorbed. Energies are electronic, with no zero-point energy unless they say so. PET-MAD ran with D3 dispersion. The slab is Rh100, with its lowest 50 atoms held, in a cell of 1.57 nm² by 25 Å, with a dipole correction. Its k-mesh is 2×2 shifted for structures and 3×3 for energies, which are extrapolated from a Gaussian smearing of 0.2 eV. Each energy had a search for lower electronic states. rev-vdW-DF2's also tested for a magnet, and the other methods have spin only where it found one. In a bond or a structure the slab's atoms are marked (s) and the layer's (l), and z is from the slab's highest atom under the layer alone. Atoms count as bonded within 1.22 times the sum of their covalent radii plus 0.1 Å, and hollows of different stacking aren't told apart. Wavenumbers are with the slab held still, so by the reduced mass the stretch of a bond to one of its atoms is too low, by up to about half where that atom is much the lighter. The layer is held still too, so the stretch of a heavy atom's bond to one of its light atoms can be several times too low. The layer's copies are spectators, and whatever the equation names is added to them. Every structure has that same count, which stay whole on the slab but are arranged anew, and its energy is taken against the layer alone, as its own search arranged it, which needn't be the lowest way. What is added can squeeze the spectators into the rest of a small cell, which can cost more than on a wide face at this coverage. Only a metal atom that is added, bare or in a complex, may bond to spectators, and not if one of its ligands is their like. Any other bond to one counts as another species, and so as another step. Whether such a layer would form, or last at a process's temperature, isn't tested here. Each reactant and product is at its lowest found, in a cell of its own with the whole layer. But Rh(hfac)(CO)2* was sought by landing the free molecule, so a lower form may lie behind a barrier. A path may pass through such a form, and the values still count from the given one.", "the_layer_alone_in_rev-vdW-DF2": {"copies_by_their_bonds": {"O to 3 Rh": 12}}, "search": "The learned potential PET-MAD began 32 scans, tried tops in 96 further arrangements of the spectators, and refined the lowest. DFT tried 2 of its lowest paths, and a lower one may exist. Moves between sites, of the spectators too, are taken to be faster than the step.", "known_errors": ["Against 15 barriers of small molecules on Ru, Rh, Ir and NiAl, derived from measurements (three are those of functionals that match molecular beams, one of them RPBE), the mean absolute error was 0.41 eV (46% of the mean size) in rev-vdW-DF2, 0.50 (55%) in r²SCAN+rVV10, 0.35 (39%) in optB88-vdW and 0.16 (18%) in RPBE. On average rev-vdW-DF2 put the 7 from the gas 0.56 eV (77%) too low, the 5 splittings on the surface 0.29 eV (31%) too low and the 3 recombinations 0.28 eV (22%) too high. In rev-vdW-DF2, 29 differences between them of over 0.2 eV (0.87 on average) were 58% off, and 86% had the right sign. So rev-vdW-DF2 missed our pass mark (0.2 eV and 25%, with differences under 50% off and 85% right in sign). RPBE met it. Trends between faces are barely tested. No measured case had a halogen, a precursor or a large ligand, or was on Mo or a silicide.", "In all 26 whole reactions that were checked against tabulated enthalpies (of metal halides, carbonyls and RuO₄), all four methods put the way from the gaseous precursor to the film too far uphill, by a mean 1.6 to 1.9 eV a molecule (47% to 57% of the mean size). Their spread doesn't show this error, and how it's shared among the steps is unknown.", "That check is of clean faces. Among spectators only two values were checked, water's binding among O on Ru and CO's barrier to burning among O on Rh (with 0.44 of a layer, against the measured 0.5), and the mean absolute error was 0.18 eV (20% of the mean size) in rev-vdW-DF2, 0.33 (37%) in r²SCAN+rVV10, 0.18 (21%) in optB88-vdW and 0.27 (30%) in RPBE. These are too few for a pass.", "A lower arrangement may exist. A fragment that is no step's reactant has seldom had such a start.", "Of 161 random states and tops on covered faces, a search twice as long from another seed found one lower by over 0.1 eV for 29 (18%), by 1.12 eV at most, and only a higher one for 25. It found one for 1 of the 2 that had none.", "In 14 random cases with no spin in the narrower cells, VASP's r²SCAN+rVV10 gave the saddles' heights over their two ends within 0.008 eV of this program's on average (1.0% of their mean size), and 0.04 eV at worst."], "outcome": "The top is a saddle that was converged on DFT's forces, with a negative curvature along its mode. DFT relaxations from its two sides gave the structures before and after it. Those could stop at 0.05 eV/Å, so either may be a shelf and no true minimum.", "top_above_the_reactants_eV": {"covered": {"rev-vdW-DF2": 2.57, "r²SCAN+rVV10": 2.52, "optB88-vdW": 2.64, "RPBE": 3.03, "range": "0.51 eV, 19% of their mean size (0.12 eV without RPBE)"}, "clean": {"rev-vdW-DF2": 0.87, "r²SCAN+rVV10": 0.89, "optB88-vdW": 0.9, "RPBE": 0.88}}, "top_above_the_free_molecule_eV": {"covered": {"rev-vdW-DF2": 0.66, "r²SCAN+rVV10": 0.04, "optB88-vdW": 0.57, "RPBE": 3.4, "range": "3.36 eV, 288% of their mean size (0.62 eV without RPBE)", "signs": "agree"}, "clean": {"rev-vdW-DF2": -2.52, "r²SCAN+rVV10": -3.37, "optB88-vdW": -2.52, "RPBE": 0.47}}, "rise_of_the_top_from_the_clean_face_eV": {"rev-vdW-DF2": 3.17, "r²SCAN+rVV10": 3.41, "optB88-vdW": 3.08, "RPBE": 2.93, "range": "0.48 eV, 15% of their mean size (0.33 eV without RPBE)", "signs": "agree"}, "entrance": "PET-MAD pressed the molecule through the layer onto the slab and lifted it off in several ways, and DFT relaxed only the highest point of the lowest one or two, with the height of its centre held and springs that keep its bonds from stretching far, which can raise it. A point whose layer then moved by over 0.8 Å is passed over, so the easiest way in may be lower. It lay 3.5 Å from the slab, and at -0.48 eV against the free molecule in rev-vdW-DF2. So no clear barrier over the gas was seen, but the potential may hide one further in.", "rates": {"about": "By transition-state theory, at kT/h over the highest in free energy of the top and the two sides, with no tunnelling, diffusion or count of equivalent paths. Where two fragments meet, a constant is per site, and is to be multiplied by both coverages. The adsorbate's atoms vibrate harmonically on a rigid slab, with imaginary modes and those under 50 cm⁻¹ raised to that, which understates the entropy of what is loosely bound. They leave out the layer's own vibrations and the entropy of its arrangements. The products apart have no energy here, so no rise to them is counted.", "°C": [200, 300, 400], "forward": {"rev-vdW-DF2_zero_point_change_to_the_top_eV": -0.07, "rev-vdW-DF2_prefactor_over_the_top_at_300_°C_per_s": "7.8e+12", "log10_rate_constant_per_s": {"rev-vdW-DF2": [-13.8, -9.1, -5.8], "r²SCAN+rVV10": [-13.3, -8.7, -5.4], "optB88-vdW": [-14.5, -9.7, -6.3], "RPBE": [-18.7, -13.1, -9.2], "range": [5.4, 4.4, 3.8], "range_without_RPBE": [1.2, 1.0, 0.9]}}, "from_the_gas": {"about": "Of an ideal gas that is trapped at every collision, and then either leaves or takes this step, on 15 sites a nm². It assumes a free way to where the path begins, which may be a ready hole in the layer, so the real chance may be orders of magnitude lower.", "collisions_per_site_and_s_at_10_Pa": [4200.0, 3800.0, 3500.0], "log10_chance_per_collision_if_the_way_in_is_free": {"rev-vdW-DF2": [-13.2, -11.9, -11.0], "r²SCAN+rVV10": [-6.7, -6.5, -6.4], "optB88-vdW": [-12.2, -11.1, -10.3], "RPBE": [-42.5, -36.1, -31.5], "range": [35.8, 29.6, 25.1], "range_without_RPBE": [6.5, 5.4, 4.6]}}}, "in_rev-vdW-DF2": {"apart": {"Rh(hfac)(CO)2*": "Rh to 3 Rh; C to 1 Rh (×2)"}, "along_the_path": {"before": {"eV_against_the_top_on_the_structures_mesh": -2.19, "parting_Rh1–O11_Å": 2.05, "bonded": "Rh to 3 Rh; C to 1 Rh (×2)"}, "top": {"eV_against_the_top_on_the_structures_mesh": 0.0, "parting_Rh1–O11_Å": 2.32, "bonded": "Rh to 3 Rh; C to 2 Rh; C to 1 Rh; O to 1 Rh (×2)"}, "after": {"eV_against_the_top_on_the_structures_mesh": -0.18, "parting_Rh1–O11_Å": 3.06, "bonded": "Rh to 3 Rh; C to 3 Rh; C to 1 Rh; O to 1 Rh (×2)"}}, "at_the_top": {"bonds_to_the_slab_Å": {"Rh1–Rh(s)": [2.55, 2.67, 2.89], "C2–Rh(s)": [1.93, 2.12], "C4–Rh(s)": [2.0], "O6–Rh(s)": [2.2], "O11–Rh(s)": [2.3]}, "own_bonds_Å": {"Rh1–C2": 2.21, "Rh1–O3": 2.23, "C2–O3": 1.21, "Rh1–C4": 1.92, "C4–O5": 1.18, "O6–C7": 1.26, "C7–C8": 1.41, "C8–C10": 1.39, "Rh1–O11": 2.32, "C10–O11": 1.29, "C10–C12": 1.55, "C12–F13": 1.34, "C12–F14": 1.35, "C12–F15": 1.36, "C7–C16": 1.55, "C16–F17": 1.36, "C16–F18": 1.36, "C16–F19": 1.34}, "bader_charge_e": -0.62, "bader_charges_e": {"Rh1": 0.49, "C2": 0.7, "O3": -1.04, "C4": 0.85, "O5": -1.02, "O6": -1.06, "C7": 0.86, "C8": 0.0, "C10": 0.78, "O11": -1.1, "C12": 1.77, "F13": -0.62, "F14": -0.61, "F15": -0.62, "C16": 1.77, "F17": -0.61, "F18": -0.62, "F19": -0.62}, "work_function_eV": {"the_layer_alone": 6.37, "with_it": 6.23}, "wavenumbers_cm-1": "29i 16 28 31 38 46 64 67 79 90 97 114 126 156 158 188 224 231 238 245 267 280 285 314 348 350 359 415 426 430 488 494 504 548 557 595 626 693 711 733 782 826 905 1058 1074 1082 1115 1145 1153 1196 1249 1368 1496 1542 1630 1824 3121", "to_the_nearest_spectators_Å": ["O6–O(l) 2.62", "O5–O(l) 2.71", "O5–O(l) 2.78"], "structure_Å": "Rh1 0.00 0.00 2.06; C2 -1.93 -0.85 1.42; O3 -2.05 -0.69 2.61; C4 1.90 0.21 1.91; O5 2.68 0.23 2.79; O6 -2.92 1.90 2.10; C7 -2.78 2.50 3.20; C8 -1.62 3.09 3.75; H9 -1.72 3.59 4.71; C10 -0.34 2.96 3.22; O11 0.00 2.32 2.15; C12 0.83 3.58 4.03; F13 1.99 2.98 3.72; F14 0.94 4.90 3.78; F15 0.62 3.43 5.36; C16 -4.05 2.57 4.09; F17 -4.53 3.84 4.11; F18 -3.75 2.23 5.37; F19 -5.00 1.75 3.65; Rh(s) -1.20 0.33 -0.17; Rh(s) 0.18 -2.01 0.00; Rh(s) 1.58 0.36 -0.06; Rh(s) -2.47 -2.03 -0.01; Rh(s) -2.52 2.60 0.05; Rh(s) 0.19 2.60 -0.12; O(l) -2.48 4.29 1.10; O(l) 4.26 -1.23 1.14; O(l) 4.21 1.84 1.13"}}, "notes": ["In RPBE the reactant lies above the free molecule at this structure, so barriers and rates from that state mean little there."], "run_times": ["a search for a fragment's layers with the learned potential PET-MAD (133 atoms): 1,316 s on 16 vCPUs (AMD EPYC).", "anneals by molecular dynamics, and relaxations with a learned potential, and not DFT (112 atoms): 91 s on one shared H100.", "relaxations with a learned potential, and not DFT (112 atoms): 1 s on one shared H100.", "rev-vdW-DF2 relaxation of a slab in our DFT code, 5 runs (112 atoms): 83 to 113 s each on 16 vCPUs (AMD EPYC).", "rev-vdW-DF2 single point on a slab in our DFT code, with a search for lower electronic states, 3 runs (112 atoms): 50 to 795 s each on 16 vCPUs (AMD EPYC).", "a search for a fragment's poses with the learned potential PET-MAD (119 atoms): 3,265 s on 16 vCPUs (Intel Xeon).", "a search for a step's saddles with the learned potential PET-MAD, 2 runs (119 to 131 atoms): 2,594 to 3,102 s each on 16 vCPUs (AMD EPYC).", "a search for a fragment's poses among spectators with the learned potential PET-MAD (131 atoms): 2,274 s on 16 vCPUs (Intel Xeon).", "rev-vdW-DF2 search for a saddle and its ends in our DFT code, with the learned potential PET-MAD choosing the steps (131 atoms): 7,302 s on 16 vCPUs (AMD EPYC).", "r²SCAN+rVV10 single point on a slab in our DFT code, with a search for lower electronic states, 2 runs (112 to 131 atoms): 305 to 484 s each on 16 vCPUs (AMD EPYC).", "optB88-vdW single point on a slab in our DFT code, with a search for lower electronic states, 2 runs (112 to 131 atoms): 109 to 206 s each on 16 vCPUs (AMD EPYC, Intel Xeon).", "RPBE single point on a slab in our DFT code, with a search for lower electronic states, 2 runs (112 to 131 atoms): 99 to 384 s each on 16 vCPUs (AMD EPYC, Intel Xeon).", "a run of our DFT code that needed more memory (131 atoms): 2,977 s on 16 vCPUs (Intel Xeon).", "rev-vdW-DF2 single point on a slab in our DFT code, with a search for lower electronic states (131 atoms): 1,399 s on 32 vCPUs (Intel Xeon).", "rev-vdW-DF2 force constants of an adsorbate by finite differences in our DFT code, 4 runs (131 atoms): 1,046 to 3,997 s each on 16 vCPUs (AMD EPYC, Intel Xeon)."]}